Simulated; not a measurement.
{"formula": "La2CuZn5", "space_group": "Cmcm", "property": "electric field gradients and quadrupole couplings", "method": {"name": "r²SCAN", "program": "dft", "known_error": "In our tests on 74 crystals, 83 quadrupole couplings of various elements lay typically 10% from the measured ones, and within 25% four times in five, though small ones can be far off."}, "notes": ["The gradients are for atoms at rest. Vzz is the tensor's principal value of largest size. A coupling is the size of eQVzz/h, for the isotope's tabulated quadrupole moment Q (Stone, IAEA, INDC(NDS)-0833, 2021). A site's number counts its element's sites in the structure's order."], "caution": "Some of these results are doubtful; see the notes after them.", "values": {"sites": {"La1": {"Vzz_1e21_V_per_m2": 9.0, "asymmetry": 0.47, "isotope": "139La", "quadrupole_coupling_size_MHz": 44.8, "highest_NQR_line_MHz": 9.38}, "La2": {"Vzz_1e21_V_per_m2": -8.89, "asymmetry": 0.6, "isotope": "139La", "quadrupole_coupling_size_MHz": 44.3, "highest_NQR_line_MHz": 9.12}, "Cu": {"Vzz_1e21_V_per_m2": 6.54, "asymmetry": 0.27, "Vzz_axis": "along a", "isotope": "63Cu", "quadrupole_coupling_size_MHz": 34.8, "highest_NQR_line_MHz": 17.6}, "Zn1": {"Vzz_1e21_V_per_m2": 3.72, "asymmetry": 0.68, "isotope": "67Zn", "quadrupole_coupling_size_MHz": 11.0, "highest_NQR_line_MHz": 3.06}, "Zn2": {"Vzz_1e21_V_per_m2": 4.02, "asymmetry": 0.61, "isotope": "67Zn", "quadrupole_coupling_size_MHz": 11.8, "highest_NQR_line_MHz": 3.35}, "Zn3": {"Vzz_1e21_V_per_m2": 3.76, "asymmetry": 0.13, "isotope": "67Zn", "quadrupole_coupling_size_MHz": 11.1, "highest_NQR_line_MHz": 3.31}}}, "structure": {"cell": {"a": 4.399, "b": 16.382, "c": 8.972}, "sites": [["La", "4a", 0, 0, 0], ["La", "4c", 0, 0.2012, 0.25], ["Cu", "4c", 0, 0.558, 0.25], ["Zn", "4c", 0, 0.4055, 0.25], ["Zn", "8f", 0, 0.1841, 0.6097], ["Zn", "8f", 0, 0.3494, 0.5191]], "relaxed_in": "r²SCAN", "starting_structure": "a calculated one from the Alexandria database"}, "ground_state": {"method": "r²SCAN", "program": "dft", "energy_above_hull_meV_per_atom": 49, "magnetic_order": "none"}, "notes_on_the_results": {"notes": ["By Löwdin's projections, Cu's d orbitals hold 9.74 electrons, and dxy + dx²−y² − (dxz + dyz)/2 − dz² is 0.00, with z along the axis of Vzz. These counts move charge from anions to cations, so they compare only between sites with like neighbours, and to about 0.03 electron. A positive imbalance makes Vzz more positive, but uneven p orbitals, which aren't counted, often outweigh it.", "At La1, La2, Zn1, Zn2 and Zn3, a coarser mesh of k-points may change the gradient by up to a quarter, or by 0.04 × 10²¹ V/m² where it is small."]}, "run_times": {"this_property": ["r²SCAN single point with electric field gradients, 2 runs (16 atoms): 28 s (270 k-points) and 41 s (600 k-points) on 16 vCPUs.", "r²SCAN single point (16 atoms, 270 k-points): 20 s on 16 vCPUs (AMD EPYC).", "Together these used 24 vCPU-minutes."]}}